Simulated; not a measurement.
{"formula": "URu4B4", "space_group": "I4_1/acd", "property": "magnetic ground state among collinear orders", "method": {"name": "r²SCAN", "program": "dft", "known_error": "On compounds of Ce, Yb and the actinides in our tests, it told rightly whether a magnet has a net moment or is an antiferromagnet in 29 of 41, and gave moments to 30 of 43 that have no magnetic order. Its competing phases and elements may have used any of our builds. Put on one zero, their energies agreed within 0.13 meV per atom in nine of ten, but about one magnetic run in fifty ended in another state."}, "notes": ["The moments are spins alone, and a site's is that within a sphere whose radius is about 0.4 of its atom's shortest bond.", "The values with spin–orbit coupling rest on a further run, with no atom moved and the spins started along c. All the others leave it out. A small change in an actinide's spin doesn't show that the coupling matters little.", "A partly filled 5f shell has several states in r²SCAN, and a calculation can end in one that is up to 0.1 eV per atom above the lowest, with another gap and another ranking of the magnetic orders. In our tests, r²SCAN's volumes for metals with moments on uranium ran from 4% too small to 7% too large.", "The moments on uranium are the spins alone, without the orbital moment, which opposes the spin and is usually as large or larger. The real moments on uranium, and their order, may be quite different, and in many such metals they vanish.", "The fillings of the 5f orbitals in these states weren't compared, so some of the difference between them may not be a coupling of the spins.", "DFT can miss strong correlation in the 5f bands of uranium, so the real states at the Fermi level may be quite different.", "r²SCAN can give a metal moments that are too large, or that the real one lacks, and can choose the wrong order."], "caution": "Some of these results are doubtful; see the notes after them.", "values": {"magnetic_order": "antiferromagnetic", "kind_of_order_is_decided_in_this_method": true, "net_moment_μB_per_formula_unit": 0.0, "site_moments_μB": {"U": [1.74, -1.74]}, "with_spin_orbit": {"sizes_of_spin_moments_μB": {"U": 1.54}}, "without_it_on_the_same_k_points": {"sizes_of_spin_moments_μB": {"U": 1.74}}, "list_of_orders": [{"order": "the ground state's order (spins opposed in none of the U–U pairs at 5.28 Å, all at 5.30 Å and none at 7.47 Å)", "energy_meV_per_magnetic_atom": -30}, {"order": "spins opposed in all of the U–U pairs at 5.28 Å, half at 5.30 Å and none at 7.47 Å", "energy_meV_per_magnetic_atom": -27}, {"order": "spins opposed in half of the U–U pairs at 5.28 Å, half at 5.30 Å and all at 7.47 Å", "energy_meV_per_magnetic_atom": -21}, {"order": "spins opposed in half of the U–U pairs at 5.28 Å, half at 5.30 Å and none at 7.47 Å", "energy_meV_per_magnetic_atom": -18.9}, {"order": "parallel spins", "energy_meV_per_magnetic_atom": 0}]}, "structure": {"origin_choice": 2, "cell": {"a": 7.467, "c": 15.031}, "sites": [["U", "8b", 0, 0.25, 0.125], ["Ru", "32g", 0.1137, 0.1004, 0.4363], ["B", "32g", 0.1434, 0.0821, 0.2928]], "relaxed_in": "r²SCAN", "starting_structure": "a measured one from the Crystallography Open Database"}, "ground_state": {"method": "r²SCAN", "program": "dft", "energy_above_hull_meV_per_atom": 0}, "notes_on_the_results": {"notes": ["By their coarse meshes of k-points, the list's energies can be several meV off.", "Spins are parallel out to 5.28 Å, and opposed in all of the U–U pairs at 5.30 Å and in none at 7.47 Å. The spins form alternating (001) layers, 3.8 Å apart.", "This is the lowest state found from nine collinear starts. The list's distances and energies, per U, are from rougher runs with fewer k-points, on the structure relaxed from parallel spins. With the full k-points, and relaxed only where that promised a gain, this state lies 30 meV per U below parallel spins. Relaxing this order promised next to no gain, so its structure is the one to which the parallel start relaxed. The list leaves out further states, from −19.2 up.", "Spin–orbit coupling takes the ground state's density of states at the Fermi level from 0.06 to 0.14 per eV per atom."]}}